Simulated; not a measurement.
{"series": "Responses to fields and strains: ZrO2 with 2n Al on cation sites and n anion vacancies, in a cell of 32 formula units, as a (111) film at 0% strain", "what_changes": "the number n", "about": "These values are gathered from the members' own records, and the series may have further members that aren't given here. A pair of members is compared in the methods that have both. The methods disagree on it if two put it in opposite orders, each by more than any stated margin, and it's otherwise too close to tell if one is within that margin. Signs are counted likewise. A percentage is null where the mean size is within the margin. Agreement between methods doesn't show that they're right.", "quantities": [{"quantity": "the polar phase's static permittivity normal to the film", "methods_and_checks": ["DFT, for one domain at 0 K, from structures that the learned potential PET-MAD proposed. Each functional has its own relaxations. Against measurements, the static permittivity of stress-free cells in r²SCAN+rVV10 had errors of −31 to +145% (8 values) in HfO2 and its alloys and −11 to +27% (6 values) in ZrO2 and its alloys."], "agreement": {"margin": 0.3, "all methods": {"on_each_pair's_order": {"agree": 1, "disagree": 0}}, "r²SCAN against r²SCAN+rVV10": {"on_each_pair's_order": {"agree": 1, "disagree": 0}, "mean_difference": 0.35, "mean_absolute_difference_as_percent_of_the_mean_size": 1.6}, "PBEsol against r²SCAN+rVV10": {"on_each_pair's_order": {"agree": 1, "disagree": 0}, "mean_difference": 1.95, "mean_absolute_difference_as_percent_of_the_mean_size": 7.0}, "LDA against r²SCAN+rVV10": {"on_each_pair's_order": {"agree": 1, "disagree": 0}, "mean_difference": 0.65, "mean_absolute_difference_as_percent_of_the_mean_size": 4.1}}}, {"quantity": "the polar phase's e33, in C/m²", "methods_and_checks": ["DFT, for one domain at 0 K, from structures that the learned potential PET-MAD proposed. Each functional has its own relaxations. Signs are for an axis along the polarisation, as counted from the fluorite structure. This quantity wasn't checked against measurements in HfO2 or ZrO2."], "agreement": {"margin": 0.015, "all methods": {"on_each_pair's_order": {"agree": 0, "disagree": 1}}, "r²SCAN against r²SCAN+rVV10": {"on_each_pair's_order": {"agree": 1, "disagree": 0}, "mean_difference": 0.27, "mean_absolute_difference_as_percent_of_the_mean_size": 17.0}, "PBEsol against r²SCAN+rVV10": {"on_each_pair's_order": {"agree": 0, "disagree": 1}, "mean_difference": 0.0, "mean_absolute_difference_as_percent_of_the_mean_size": 6.3}, "LDA against r²SCAN+rVV10": {"on_each_pair's_order": {"agree": 0, "disagree": 1}, "mean_difference": -0.26, "mean_absolute_difference_as_percent_of_the_mean_size": 16.4}}}, {"quantity": "the polar phase's d33 with its plane clamped, in pm/V", "methods_and_checks": ["DFT, for one domain at 0 K, from structures that the learned potential PET-MAD proposed. Each functional has its own relaxations. Signs are for an axis along the polarisation, as counted from the fluorite structure. This quantity wasn't checked against measurements in HfO2 or ZrO2."], "agreement": {"margin": 0.05, "all methods": {"on_each_pair's_order": {"agree": 1, "disagree": 0}}, "r²SCAN against r²SCAN+rVV10": {"on_each_pair's_order": {"agree": 1, "disagree": 0}, "mean_difference": 0.21, "mean_absolute_difference_as_percent_of_the_mean_size": 13.1}, "PBEsol against r²SCAN+rVV10": {"on_each_pair's_order": {"agree": 1, "disagree": 0}, "mean_difference": -0.205, "mean_absolute_difference_as_percent_of_the_mean_size": 12.6}, "LDA against r²SCAN+rVV10": {"on_each_pair's_order": {"agree": 1, "disagree": 0}, "mean_difference": 0.06, "mean_absolute_difference_as_percent_of_the_mean_size": 13.8}}}, {"quantity": "the tetragonal phase's static permittivity normal to the film, with its fourfold axis at about 55° to the film's normal", "methods_and_checks": ["DFT, for one domain at 0 K, from structures that the learned potential PET-MAD proposed. Each functional has its own relaxations. Against measurements, the static permittivity of stress-free cells in r²SCAN+rVV10 had errors of −31 to +145% (8 values) in HfO2 and its alloys and −11 to +27% (6 values) in ZrO2 and its alloys."]}]}